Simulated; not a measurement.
{"formula": "FeNi", "space_group": "C2/m", "property": "surface energy and work function", "of": {"face": "(0 0 1)", "termination": "Fe, with Ni at 0.95 Å beneath it as cut"}, "method": {"name": "r²SCAN on a slab", "program": "dft", "known_error": "In our r²SCAN tests on four faces of Fe and Ni, work functions were 0.25 to 1.0 eV too low, and Fe's mean surface energy matched measurement; other magnets' are untested."}, "notes": ["The slab was started in the crystal's magnetic order, and no other was tried at the face.", "The surface stress is rough: in our test on one face of a metal, it went from 0.8 to 1.9 N/m with the mesh and the thickness.", "The moments are sizes, for each element's outermost atoms, however deep those lie. Each is within a sphere whose radius is about 0.4 of its atom's shortest bond, so a change in that bond at the face changes the value by that alone.", "The slab is bare and stoichiometric. A learned potential (PET-OMat) chose its cut and starting positions, from which r²SCAN relaxed it. A reconstruction may have been missed, and no other thickness was tried.", "The remaining notes are on the crystal's structure and ground state.", "r²SCAN puts the magnetic metals Cr, Fe and Co too low in energy beside many of their compounds, so one that has been made can seem unstable, most of all where that element is among its competing phases.", "r²SCAN can give a metal moments that are too large, or that the real one lacks, and can choose the wrong order."], "caution": "The crystal's structure or ground state is in some doubt; see the notes after the results.", "values": {"surface_energy_J_per_m2": 2.46, "work_function_eV": 4.18, "tensile_surface_stress_averaged_over_directions_N_per_m": 1.2, "outer_atoms_move_out_from_slab_middle_A": {"Fe": -0.1}, "moment_within_spheres_of_topmost_atoms_μB": {"Fe": 3.14, "Ni": 0.74}, "their_moment_within_spheres_in_the_crystal_μB": {"Fe": 2.97, "Ni": 0.79}}, "structure": {"cell": {"a": 8.32, "b": 2.516, "c": 4.359, "beta": 99.94}, "sites": [["Fe", "4i", 0.1212, 0, 0.3557], ["Ni", "4i", 0.3718, 0, 0.1352]], "relaxed_in": "r²SCAN", "starting_structure": "a calculated one from the Alexandria database", "slab": {"atoms": 12, "thickness_A": 12.9, "surface_cell": {"a": 2.52, "b": 4.35, "gamma": 106.8}}}, "ground_state": {"method": "r²SCAN", "program": "dft", "energy_above_hull_meV_per_atom": 46, "magnetic_order": "ferromagnetic"}, "notes_on_the_results": {"notes": ["The cut breaks 38.2 Fe–Ni (2.54 Å) and 28.7 Fe–Fe (2.55 to 2.61 Å) bonds per nm², for the two new faces together.", "Another cut of this face gives 2.5 J/m².", "The remaining notes are on the crystal's structure and ground state.", "The crystal lies 46 meV per atom above another structure of this formula, a measured one (COD 9010017) in space group P4/mmm."]}, "run_times": {"this_property": ["The learned potential PET-OMat, first guess at the structure, which DFT may not use (4 atoms): 9 s on 4 vCPUs (Intel Xeon).", "The learned potential PET-OMat, screening and relaxations of candidate slabs, 3 runs (at most 96 atoms): from 18 s (1 face) to 75 s (13 faces) on 16 vCPUs, summing to 1.9 min.", "r²SCAN relaxation in a fixed cell, 5 runs (spin-polarised, cell with vacuum): from 22 s (12 atoms, 135 k-points, 5 steps) to 44 s (16 atoms, 105 k-points, 4 steps) on 16 vCPUs (AMD EPYC), summing to 3.0 min.", "r²SCAN single point, 8 runs (spin-polarised): from 24 s (12 atoms, 286 k-points, cell with vacuum) to 83 s (16 atoms, 220 k-points, cell with vacuum) on 16 vCPUs (AMD EPYC), summing to 6.3 min.", "Together these used 3.0 vCPU-hours.", "These runs were for 5 cuts of its faces together."]}}